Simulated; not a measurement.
{"property": "capture of carriers at a defect's level", "host": "wurtzite AlN", "formula": "AlN", "space_group": "P6_3mc", "defect": "Sc on a site of Al next to an interstitial N", "symbol": "Sc_Al–N_i", "level": "(-2/-3)", "method": "Every value is calculated by DFT, and not measured, in our plane-wave PAW DFT code. Each is under its method's name: the screened hybrid HSE06; DD-r²SCAN, which is r²SCAN with a share of 1/ε∞ = 0.236 of unscreened exact exchange; the middle-range hybrid HISS; or plain r²SCAN, whose gap is too narrow. The cell has 160 sites, on r²SCAN's lattice, with one mean-value k-point and smooth cutoffs centred on 480 eV (HSE06 and HISS) and 510 eV (DD-r²SCAN and r²SCAN). Each charge's start came from a search of many sites, shapes and spins in r²SCAN and HSE06, on an earlier build. HSE06 relaxed those starts. To find two states that a downhill path joins, one charge's structure is then given the other charge and relaxed. Each method relaxed both states at those spins, and followed each along the line through the minima, with closed shells kept unpolarised. Lower electronic states were searched for at both minima's structures, and not at the other points. The points take a looser SCF tolerance than the default, which moved a test's energy by under 0.2 meV. Where the carrier leaves its orbital on the defect, the difference of the two curves is extended as a straight line. Levels have Kumagai and Oba's correction (Phys. Rev. B 89, 195205), and count from that method's own band edges. The ions beyond the cell are added, as a second vibration that a point charge displaces, to the relaxation energies, Huang–Rhys factors, light, barriers and cross-sections. Cross-sections follow Alkauskas, Yan and Van de Walle (Phys. Rev. B 90, 075202), on each method's anharmonic curves. All take HSE06's electron–phonon coupling with the bands within 26 meV of the edge, uncorrected for the cell's charge, and a point charge's Sommerfeld factor at HSE06's harmonic mean mass. That analysis is by our own code. There is no spin–orbit coupling, dispersion term, vibrational entropy or narrowing of the gap by vibrations.", "lab_check": {"result": "This kind missed most of the marks that were set before it was compared with measurements. Only its levels passed. The figures are HSE06's, mostly for Si, Ge and GaN, and no gate oxide or silicon nitride was checked.", "levels": "Passed in HSE06 and DD-r²SCAN, and missed in the other two. 55 of 57 were found, and missed by 0.13 eV on average (10% of the gap), and by up to 0.67. DD-r²SCAN's missed by 0.13, HISS's by 0.18 and r²SCAN's by 0.28. Differences within a host missed by 0.14 eV, which is 90% of their mean size, though those over 0.2 eV had the right sign in 93% of pairs. The only three in oxides (Ga₂O₃ and ZnO) were all about 0.4 eV too shallow (34 to 71% of their depth). HSE06's gaps of GaN and AlN are 8% too narrow, and the other hybrids' 5 to 16% too wide. Oxides' gaps may be further off.", "relaxation_energies": "Missed. 20 were too large by 0.17 eV on average (53% of the measured mean), as an offset and not a factor, and the other hybrids' were larger still. In GaN about 0.07 eV of that comes from how the measured ones are defined. Changes within a host were good to 28%, and those over 0.1 eV had the right sign in 96% of pairs. Ten phonon energies were 37% too low, largely as they leave out the ions beyond the cell.", "light": "Missed. All 16 energies were too low, by 0.45 eV on average (17%; DD-r²SCAN's missed by 12% and HISS's by 11%) and by up to 1.3 in ZnO, though changes over 0.2 eV within a host all had the right sign. Ten widths in GaN were within 11% on average, but their order was unreliable.", "cross_sections": "Missed badly. 30 of 44 got a value. The 16 that release under three times their relaxation energy were off by a median factor of 10, and by up to 10⁵. The other 14 were off by a median factor of about 6,000, and by up to 10¹⁰ or more, nearly all too low, as were all 7 at attractive centres.", "barriers": "Missed. The cross-sections' own had a value for only 11, which missed by 0.02 eV on average, or as much as their size. Of the 16 classical barriers on the curves, 8 were under 0.1 eV, and the rest were 0.12 to 2.3 eV. So a high barrier or a small cross-section here doesn't show that the real capture is slow."}, "known_error": "A random sample, of 69 levels of 25 defects, was repeated in HSE06 in a cell about twice as large, at one k-point. In gaps over 2 eV the levels moved by 0.3% of the gap on average, the relaxation energies by 1.5% of their mean and the barriers by 5% of theirs. In narrower gaps those were 1.3%, 7% and 27%, the last mostly in a few cases. Cross-sections typically moved under twofold, but at worst by over 10⁵ (in Ge). By the later, fuller set of those repeats, about one in nine distances between the minima, and one in seven Huang–Rhys factors, moved by 10% or more. Searching 26 crossings in all coordinates changed their barriers by about 20% of their mean, and lowered 5 by over 0.1 eV. In a small cell, VASP's HSE06 repeated 172 sums of the two relaxation energies to 0.3% of their mean in the wider gaps, and to 0.5% in the narrower. In one more it ended in another electronic state, and was 55% higher. A barrier that rests on an extended curve is rough. Searching 61 defects again, with three times the random moves, found a lower state at 7 of their 183 stable charges (4%).", "definitions": "Q is the mass-weighted distance along the straight line from the higher charge's minimum (x = 0) to the lower's (x = 1). A charge's relaxation energy is its energy at the other's structure above its own minimum. Its phonon energy is from the cell's curvature along Q about that minimum, and its Huang–Rhys factor counts the phonons in its relaxation. A barrier on the curves is the least classical energy at which the two states meet, with the carrier at its band's edge. Tunnelling or a crossing off the line can make a real activation energy far lower, and a repulsive centre's field adds to it. Marcus's is (released − λ)²/4λ, for the mean relaxation energy λ, where the two are within twofold. A capture is inverted if it releases more than the final charge's relaxation energy. Light's energies are vertical ones, between the level and that band's edge. They're given where they lie in the gap and both charges keep the carrier on the defect, and don't show that it glows. A width is at half height, for a Gaussian. It takes one vibration along the line for all those in the cell, and so is narrower than they would give wherever soft and stiff ones both take part. A cross-section is for direct capture by many phonons alone, into one final structure, and is the coefficient over √(3kT/m), with the density-of-states mass. It leaves out capture through excited or hydrogen-like states, other vibrations, Auger capture and light, so a real one can be far larger. The carrier is taken to be in its band, though many oxides trap holes by themselves. A host's atom between the sites, with an empty site beside it, has sometimes just swung aside by about 1 Å, with its bonds whole. A small v is a vacancy.", "notes_with_values_in_HSE06_unless_they_name_another_method": ["Some of these results are doubtful; see the notes after them."], "band_gap_eV": {"HSE06": 5.59, "DD-r²SCAN": 6.65, "HISS": 6.62, "r²SCAN": 4.91}, "level_above_valence_band_eV": {"HSE06": 4.13, "DD-r²SCAN": 4.69, "HISS": 4.59, "r²SCAN": 3.66}, "distance_between_the_minima_u½Å": {"HSE06": 1.81, "DD-r²SCAN": 1.88, "HISS": 1.89, "r²SCAN": 1.81}, "longest_move_of_an_atom_Å": {"HSE06": 0.28, "DD-r²SCAN": 0.29, "HISS": 0.29, "r²SCAN": 0.29}, "part_of_each_relaxation_energy_from_ions_beyond_the_cell_eV": 0.2, "states": [{"charge": -2, "net_spin_μB": 1, "structure_in_HSE06": "One N lies between the sites, with 3 Al at 1.78 to 1.97 Å, 1 N at 2.09 Å and 1 Sc at 2.24 Å. One Sc lies on a 4-fold site of Al, with 5 N at 2.07 to 2.24 Å. Those two atoms are 2.24 Å apart. Of the host's other atoms, these have drawn together: Al–N from 3.08 to 2.01 Å. Of the host's other atoms, these have drawn apart: Al–N from 1.90 to 3.08 Å.", "relaxation_energy_eV": {"HSE06": 1.3, "DD-r²SCAN": 1.39, "HISS": 1.45, "r²SCAN": 1.22}, "phonon_energy_meV": {"HSE06": 54, "DD-r²SCAN": 55, "HISS": 56, "r²SCAN": 53}, "Huang_Rhys_factor": {"HSE06": 22.0, "DD-r²SCAN": 23.0, "HISS": 24.0, "r²SCAN": 21.0}}, {"charge": -3, "net_spin_μB": 0, "structure_in_HSE06": "One N lies between the sites, with 4 Al at 1.78 to 2.06 Å and 1 Sc at 2.08 Å. One Sc lies on a 4-fold site of Al, with 5 N at 2.07 to 2.19 Å. Those two atoms are 2.08 Å apart. Of the host's other atoms, these have drawn together: Al–N from 3.08 to 1.90 Å. Of the host's other atoms, these have drawn apart: Al–N from 1.90 to 3.14 Å.", "relaxation_energy_eV": {"HSE06": 1.53, "DD-r²SCAN": 1.62, "HISS": 1.68, "r²SCAN": 1.45}, "phonon_energy_meV": {"HSE06": 62, "DD-r²SCAN": 62, "HISS": 63, "r²SCAN": 61}, "Huang_Rhys_factor": {"HSE06": 23.0, "DD-r²SCAN": 25.0, "HISS": 25.0, "r²SCAN": 22.0}}], "electron_capture": {"reaction": "Sc_Al–N_i(-2) + e⁻ → Sc_Al–N_i(-3)", "centre": "repulsive", "energy_released_eV": {"HSE06": 1.46, "DD-r²SCAN": 1.96, "HISS": 2.03, "r²SCAN": 1.25}, "barrier_on_the_curves_eV": {"HSE06": 0.0, "DD-r²SCAN": 0.02, "HISS": 0.02, "r²SCAN": 0.01}, "Marcus's_barrier_eV": {"HSE06": 0.0, "DD-r²SCAN": 0.03, "HISS": 0.03, "r²SCAN": 0.0}, "emitted_light_eV": {"DD-r²SCAN": 0.34, "HISS": 0.35}, "absorbed_light_that_frees_the_carrier_eV": {"HSE06": 2.77, "DD-r²SCAN": 3.35, "HISS": 3.47, "r²SCAN": 2.47}, "direct_multiphonon_cross_section_at_300_K_cm²": {"HSE06": 9.7e-20, "DD-r²SCAN": 7.5e-20, "HISS": 7.5e-20, "r²SCAN": 7.9e-20}, "its_range_among_the_hybrids_in_decades": 0.1, "in_HSE06": {"coupling_eV_per_u½Å": 0.017, "coupling_taken_at": "Sc_Al–N_i(-3)", "Sommerfeld_factor_at_300_K": 0.00012, "coefficient_at_300_K_cm³_per_s": 2.1e-12, "cross_section_cm²": {"150 K": 6.9e-21, "450 K": 3e-19}, "its_activation_energy_near_300_K_eV": 0.08}}, "hole_capture": {"reaction": "Sc_Al–N_i(-3) + h⁺ → Sc_Al–N_i(-2)", "centre": "attractive", "energy_released_eV": {"HSE06": 4.13, "DD-r²SCAN": 4.69, "HISS": 4.59, "r²SCAN": 3.66}, "barrier_rests_on_an_extended_curve_in": "DD-r²SCAN", "barrier_on_the_curves_eV": {"HSE06": "not found, as too few points count", "DD-r²SCAN": "over 2.5", "HISS": "not found, as too few points count", "r²SCAN": "not found, as too few points count"}, "Marcus's_barrier_eV": {"HSE06": 1.3, "DD-r²SCAN": 1.68, "HISS": 1.46, "r²SCAN": 1.01}, "emitted_light_eV": {"HSE06": 2.83, "DD-r²SCAN": 3.3, "HISS": 3.14, "r²SCAN": 2.44}, "its_width_at_0_K_eV": {"HSE06": 0.63, "DD-r²SCAN": 0.65, "HISS": 0.66, "r²SCAN": 0.59}, "absorbed_light_that_frees_the_carrier_eV": {"DD-r²SCAN": 6.31, "HISS": 6.27}, "doubts_on_the_cross_section": "An attractive centre often captures much faster through its hydrogen-like states.", "direct_multiphonon_cross_section_at_300_K_cm²": {"DD-r²SCAN": "under 1e-24"}, "in_HSE06": {"coupling_eV_per_u½Å": 0.0091, "coupling_taken_at": "Sc_Al–N_i(-2)", "Sommerfeld_factor_at_300_K": 47.0}}, "agreement_between_methods": {"the_level_lies": {"in the gap's upper half": "HSE06, DD-r²SCAN, HISS and r²SCAN"}, "the_electron's_capture_is": {"not inverted": "HSE06 and r²SCAN", "inverted": "DD-r²SCAN and HISS"}, "the_hole's_capture_is": {"inverted": "HSE06, DD-r²SCAN, HISS and r²SCAN"}, "range_of_λ_among_the_hybrids_as_percent_of_its_mean": 10}, "atoms_in_HSE06": {"orbital_that_takes_the_carrier": "By Löwdin's projections at x = 0.5 and one k-point, which can make like atoms differ, it has 41% on N4 (mostly p), 30% on N1 (mostly p) and 7% on N9 (mostly p), and 2% on the half of the atoms that is furthest from the defect.", "bonds_and_near_distances_that_change_most_Å_from_-2_to_-3": ["Al4–N1 2.480 → 2.064", "N1–N4 2.09 → 2.38", "N1–Sc1 2.238 → 2.084", "Al4–N8 1.950 → 2.073", "Al5–N4 2.008 → 1.903", "Al2–N1 1.946 → 2.030", "Al2–N7 1.956 → 2.026"], "columns": "atom | place at x = 0, in Å from the defect's middle | move to x = 1, in Å | moments at x = 0 and 1, in μB | Bader charges likewise", "nearest_atoms": ["N1 | 0.27 0.95 0.52 | -0.24 -0.05 -0.15 | 0.31 0.00 | -2.03 -2.33", "Sc1 | -0.27 -0.95 -0.52 | -0.02 0.01 -0.02 | 0.05 0.00 | 1.94 1.93", "Al1 | 1.12 1.53 -0.94 | -0.04 -0.01 0.00 | 0.02 0.00 | 2.48 2.47", "Al2 | 1.09 -0.17 1.88 | -0.05 0.07 -0.06 | 0.02 0.00 | 2.50 2.49", "Al3 | -0.35 2.32 1.80 | 0.03 -0.04 -0.03 | 0.02 0.00 | 2.50 2.50", "N2 | -2.02 -0.17 -1.29 | -0.03 -0.02 -0.03 | 0.01 0.00 | -2.35 -2.35", "N3 | 1.39 -0.22 -1.52 | 0.02 0.00 -0.01 | 0.01 0.00 | -2.35 -2.37", "N4 | 1.40 1.68 2.13 | -0.02 0.00 0.05 | 0.40 0.00 | -2.07 -2.46", "N5 | -0.47 -1.27 1.54 | -0.01 -0.01 0.01 | 0.00 0.00 | -2.34 -2.36", "N6 | -0.36 -2.99 -1.25 | 0.00 -0.02 -0.01 | 0.01 0.00 | -2.38 -2.40", "Al4 | -1.86 1.58 -0.58 | 0.13 -0.07 0.07 | 0.02 0.00 | 2.48 2.49", "N7 | 1.16 -0.32 3.83 | 0.00 0.00 0.00 | 0.00 0.00 | -2.48 -2.47", "Al5 | 1.20 1.57 4.12 | 0.03 0.02 -0.05 | 0.03 0.00 | 2.50 2.50", "N8 | -3.47 2.46 -1.24 | 0.03 -0.02 0.02 | 0.00 0.00 | -2.48 -2.47", "N9 | 2.88 2.55 3.88 | 0.06 0.03 0.06 | 0.06 0.00 | -2.44 -2.48"]}, "curves_in_HSE06": {"columns": "x | Q in u½Å | the cell's energy in eV above its own minimum, of Sc_Al–N_i(-2) | of Sc_Al–N_i(-3). Brackets mark a point that the curve leaves out, as one charge's electrons are changing their state there or before it, and a dash one that wasn't obtained.", "points": ["-1.53 | -2.77 | 2.106 | –", "-1.08 | -1.95 | 1.371 | (4.599)", "-0.71 | -1.28 | 0.603 | (3.563)", "-0.35 | -0.64 | 0.146 | 2.350", "0.00 | 0.00 | 0.000 | 1.329", "0.25 | 0.45 | 0.072 | 0.764", "0.50 | 0.91 | 0.282 | 0.348", "0.75 | 1.36 | 0.627 | 0.090", "1.00 | 1.81 | 1.105 | 0.000", "1.31 | 2.39 | 1.887 | 0.159", "1.60 | 2.91 | (2.712) | 0.632", "1.87 | 3.39 | – | 1.445", "2.12 | 3.85 | – | 2.659"]}, "host_crystal": {"primitive_cell_Å": ["3.1071 0.0000 0.0000", "-1.5536 2.6908 0.0000", "0.0000 0.0000 4.9789"], "supercell_matrix": [[-4, 0, 0], [1, -2, 2], [2, 5, 0]], "nearest_image_Å": 12.4, "means_over_directions_in_r²SCAN": {"optical_permittivity": 4.24, "static_permittivity": 8.23, "mean_longitudinal_optical_phonon_meV": 113}, "masses_of_one_band_and_valley_in_HSE06": {"electron": {"density_of_states": 0.3, "harmonic_mean": 0.3}, "hole": {"density_of_states": 1.6, "harmonic_mean": 0.64}}}, "notes_on_the_results": {"notes_with_values_in_HSE06_unless_they_name_another_method": ["Sc_Al–N_i(-2) is never the lowest charge (a negative U), by at least 0.89 eV: -1 and -3 are equal at 4.90 eV from the valence band's edge.", "This Sc_Al–N_i(-3) lies 0.13 eV above the lowest that was found at that charge, and so is metastable. The level between the two charges' lowest states is at 4.00 eV from the valence band's edge."]}, "run_times": ["HSE06 relaxation and search for lower electronic states in our DFT code, 4 runs (161 atoms): 15 to 25 s each on one H100.", "HSE06 in our DFT code: both charges' relaxations, the points of both curves, and the searches for lower electronic states (161 atoms): 106 s on one H100.", "HSE06 relaxation of the perfect supercell, and band edges in the primitive cell, in our DFT code (160 atoms): 16 s on one H200.", "HSE06 electron–phonon couplings with the band edges in our DFT code (161 atoms): 82 s on one H100.", "DD-r²SCAN in our DFT code: both charges' relaxations, the points of both curves, and the searches for lower electronic states (161 atoms): 138 s on one H100.", "DD-r²SCAN relaxation of the perfect supercell, and band edges in the primitive cell, in our DFT code (160 atoms): 17 s on one H200.", "HISS in our DFT code: both charges' relaxations, the points of both curves, and the searches for lower electronic states (161 atoms): 156 s on one H100.", "HISS relaxation of the perfect supercell, and band edges in the primitive cell, in our DFT code (160 atoms): 34 s on one H200.", "r²SCAN in our DFT code: both charges' relaxations, the points of both curves, and the searches for lower electronic states (161 atoms): 359 s on 32 vCPUs (Intel Xeon 6975P-C).", "r²SCAN relaxation of the perfect supercell, and band edges in the primitive cell, in our DFT code (160 atoms): 12 s on one H200."]}